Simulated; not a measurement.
{"film": "amorphous In–Ga oxide (In:Ga = 1:2)", "defect": "two H in an oxygen vacancy", "series": "Pairs of H in oxygen vacancies in amorphous In–Ga oxide (In:Ga = 1:2), from site to site", "method": "Plane-wave PAW DFT in our DFT code, at the one k-point (¼, ¼, ¼) and at the film's own fixed lattice. r²SCAN found the structures, with the middle of a smooth cutoff at 330 eV in the searches and then at 540 eV. HSE06, DD-PBE0 and HISS are single points at those structures, at 510 eV. DD-PBE0 has 1/ε∞ = 0.284 of exact exchange, by the film's calculated ε∞, and HISS is a double range-separated hybrid. An even number of electrons was relaxed without spin, and then tested for a lower magnetic state in r²SCAN, but in the hybrids only at saddles with a narrow gap. \"HSE06, relaxed\" is no single point, but has each structure converged again in HSE06. At each charge DFT relaxed starting structures about the site, and for a full shell that stayed there a learned potential proposed more. The lowest form at the site was taken, which needn't be the lowest in the cell. Where hops were searched, it then settled, step by step, into any lower minimum that it reaches with its electrons kept, either over less than 0.2 eV or, if that minimum is no hop away, by a way no higher than its lowest hop. Values are for the settled form unless they say otherwise. At charge 0 only forms with both H on metals were searched, and others may lie lower. At +2, which was searched less widely, the pair is H₂, or one H on metal with a hydroxyl near it. A formation energy has the Fermi level at the conduction edge, counts O from ½O₂ and H from ½H₂ at rest, and has Kumagai and Oba's correction for a charge's images. A level (q/q′) is the Fermi level at which those charges tie. Levels are counted from the same method's conduction edge in the perfect cell, with its atoms at rest, so a negative one is in the gap and a positive one in the band. That edge is at Γ, from a 2×2×2 mesh. Electrons that spread over more than a quarter of the atoms are the band's, and give no value. Atoms' shares and charges, lengths and harmonic wavenumbers are r²SCAN's. A free energy adds the ideal gas and three modes for each atom that comes or goes, and no other change in the film's vibrations or edges. To see whether the glass itself had relaxed, each full shell's form was undone, with any missing O put back in the best of up to 25 holes. A form one hop away wasn't, and may include such a gain. It's the end of one of the lowest few hops, and others may end lower. In, Ga and Zn count as bonded to O within 2.65, 2.35 and 2.5 Å, and to H within 2.45, 2.2 and 2.25. A bond to O is broken or made if it passes that by 0.15 Å on both sides. Coordinates are in Å from the O, the vacant site, the H or the middle of two H.", "film's_making": "The film is modelled by 8 cubic, periodic and stoichiometric cells of 180 atoms, with no surface and no hydrogen of their own. A learned potential cooled each from a melt, at 10 K/ps from 1,900 to 700 K, at no pressure. r²SCAN relaxed the cells to zero pressure, though a cube keeps a shear stress of about 1 GPa, and aged them: it put a vacancy (neutral, and +2) or a proton at each O, or a hydride beside each metal atom, relaxed, undid that and relaxed again, and kept any form that was over 0.04 eV lower with no O–O or metal–metal bond. A wider search can still find lower ones. A sputtered or ALD film isn't made so, and its structure may differ.", "known_errors": "At 34 sites r²SCAN's search was repeated with twice the effort and another seed. Of their 60 forms, 49 kept their energy within 0.05 eV. Seven came out lower, by up to 0.4 eV (about 30% of r²SCAN's gap), and four higher, by up to 0.75. Forms in five compositions were relaxed again in cells eight times as large, in r²SCAN at the lower cutoff and with no new search. Some bare vacancies then gave their electrons to the band, and fell by 0.4 to 1.5 eV (30% of r²SCAN's gap or more), so the small cell can hold forms that a film wouldn't. They were all three neutral ones whose filled level lay within 0.3 eV of the conduction edge, three of 13 from there to 0.7, and seven of nine at +1 within 0.6, but none of 13 deeper forms. With electrons kept at the defect, 39 levels moved by 0.05 eV (root mean square; 4% of that gap), and 81 formation energies by 0.06, but 20 others, in which more than five atoms move over 0.5 Å, by 0.18 (15%). At the same structures, 16 r²SCAN levels differed in VASP by 0.04 eV, and 40 formation energies by 0.07 (root mean squares; 3 and 5% of the gap). From each method's conduction edge, 29 levels lay on average 0.57 eV higher in r²SCAN than in the RPA with G₀W₀'s edge, and 0.40 higher in HSE06 (19 and 14% of G₀W₀'s gap). DD-PBE0's and HISS's differed from the RPA's by 2 and 5% of it (root mean squares), though their gaps are 17% wider.", "lab_check": "We found no measured thermodynamic level or formation energy of this defect in an amorphous film, so those and their trends with composition are unchecked. HSE06's gap of amorphous InGaZnO₄ is 21% under measured ones, and DD-PBE0's and HISS's are 8 to 9% over.", "cell": {"atoms": "In24 Ga48 O108", "side_Å": 13.1, "film's_density_g/cm³": 5.82}, "site": "cell 4, site 120 (Ga3), an O that was chosen at random, apart from its cell's others", "that_O_in_the_perfect_film": {"its_metals_(and_how_many_O_each_has)": "Ga at 1.87 Å (4 O), Ga at 1.88 Å (4 O), Ga at 2.04 Å (6 O)", "Bader_charge_e": -1.31, "electron's_potential_energy_over_the_mean_at_O_eV": -0.26}, "cell's_gap_eV": {"r²SCAN": 1.86, "HSE06": 2.96, "DD-PBE0": 4.0, "HISS": 3.95, "HSE06, relaxed": 3.01}, "calculated_static_permittivity_in_the_correction": 12.8, "charges": [{"charge": "+2", "starting_structures": "31, of which 2 went to another place or bonding", "hydrogen_is": "one H on metal and a hydroxyl", "hydrogen": [{"nearest_O_Å": 2.644, "its_metals": "Ga at 1.68 Å (3 O), Ga at 1.97 Å (4 O)", "other_H_Å": 3.12, "Bader_charge_e": -0.48}, {"nearest_O_Å": 0.984, "next_O_Å": 1.83, "between_those_O_Å": 2.77, "nearest_O's_metals": "Ga at 1.89 Å (5 O), Ga at 1.94 Å (4 O)", "other_H_Å": 3.12, "Bader_charge_e": 0.64}], "from_the_chosen_site_Å": 1.68, "film's_change": {"furthest_move": "Ga by 0.90 Å", "move_over_0.5_Å": "1 Ga and 2 O", "bonds_broken": "3 Ga–O", "bonds_made": "2 Ga–O"}, "atoms_within_3.5_Å_xyz": "H 1.45 0.53 -0.25; H -1.45 -0.53 0.25; O -1.89 0.35 0.15; O 0.10 0.94 2.09; Ga -1.10 1.94 0.81; O -1.01 -2.26 -0.16; Ga 1.51 0.75 -1.91; Ga 0.17 -2.15 -1.61; Ga 1.75 1.66 1.33; O 0.62 -0.66 -2.68; O 0.54 2.99 0.68; O 1.10 -2.69 1.44; O 0.49 2.23 -2.33; Ga 2.62 -2.01 0.49; O -1.70 2.79 -0.92; O 1.95 -2.54 -1.25; Ga -1.36 1.95 -2.52", "H's_wavenumbers_cm⁻¹": [3368, 1428, 1141, 849, 775, 700], "formation_energy_eV": {"r²SCAN": 3.25, "HSE06": 3.57, "DD-PBE0": 4.47, "HISS": 4.55, "HSE06, relaxed": 3.59}, "of_which_the_images'_correction_in_r²SCAN_eV": 0.37, "to_add_for_a_free_energy_eV": {"for its H, against 0.05 bar of H₂": {"100 °C": 0.74}, "note": "Those two gases can't be in equilibrium together. In H₂, water sets a far lower potential for O, which wasn't calculated."}}, {"charge": "+1", "starting_structures": "2, of which 2 gave electrons to the conduction band", "no_form": "r²SCAN found none here, and the hybrids weren't tried."}, {"charge": "0", "starting_structures": "39", "hydrogen_is": "two H on metals", "hydrogen": [{"nearest_O_Å": 2.481, "its_metals": "Ga at 1.55 Å (3 O)", "other_H_Å": 2.429, "Bader_charge_e": -0.41}, {"nearest_O_Å": 2.278, "its_metals": "Ga at 1.61 Å (4 O), Ga at 1.84 Å (4 O)", "other_H_Å": 2.429, "Bader_charge_e": -0.44}], "from_the_chosen_site_Å": 0.86, "film's_change": {"furthest_move": "Ga by 1.43 Å", "move_over_0.5_Å": "3 Ga and 3 O", "bonds_broken": "1 Ga–O", "bonds_made": "1 In–O and 3 Ga–O"}, "H's_wavenumbers_cm⁻¹": [1910, 1759, 926, 851, 748, 642], "formation_energy_eV": {"r²SCAN": 4.33, "HSE06": 4.29, "DD-PBE0": 4.31, "HISS": 4.55, "HSE06, relaxed": 4.29}, "to_add_for_a_free_energy_eV": {"note": "Those two gases can't be in equilibrium together. In H₂, water sets a far lower potential for O, which wasn't calculated."}}], "level_(+2/0)_from_the_conduction_edge_eV": {"r²SCAN": 0.54, "HSE06": 0.36, "DD-PBE0": -0.08, "HISS": 0.0, "HSE06, relaxed": 0.35}, "stable_charge_at_the_conduction_edge,_before_any_hop": {"r²SCAN": "+2", "HSE06": "+2", "DD-PBE0": "0", "HISS": "0", "HSE06, relaxed": "+2"}, "those_methods_agree_on_it": false, "formation_energy_of_this_site's_vacancy_with_no_H,_before_any_settling_elsewhere,_by_charge_eV": {"+2": {"r²SCAN": 3.9, "HSE06": 4.02, "DD-PBE0": 4.92, "HISS": 4.99, "HSE06, relaxed": 4.06}, "0": {"r²SCAN": 4.52, "HSE06": 4.3, "DD-PBE0": 4.36, "HISS": 4.68, "HSE06, relaxed": 4.3}}, "energy_of_filling_it_from_H₂,_for_each_H,_with_electrons_at_the_conduction_edge_eV": {"from charge 0 to 0": {"r²SCAN": -0.09, "HSE06": 0.0, "DD-PBE0": -0.02, "HISS": -0.07, "HSE06, relaxed": 0.0}, "from charge +2 to 0": {"r²SCAN": 0.22, "HSE06": 0.14, "DD-PBE0": -0.3, "HISS": -0.22, "HSE06, relaxed": 0.11}}, "repeats": [{"method": "Exact exchange with RPA correlation in our DFT code, on r²SCAN's orbitals, with a screening cutoff of 200 eV and at the same k-point and structures. The program warns of so coarse a mesh, but in one InGaZnO₄ cell a 2×2×2 one moved a level and two barriers by under 0.01 eV (about 1% of a barrier). The gap and the edge are G₀W₀'s, on r²SCAN, with a 2×2×2 mesh and a screening cutoff of 100 eV, and the images' correction is r²SCAN's.", "cell's_gap_eV": 3.45, "level_(+2/0)_from_the_conduction_edge_eV": -0.14}], "notes": ["At charge 0, the film doesn't go back once the defect is undone, but in r²SCAN stays 0.54 eV over where it began."], "note_on_the_runs": "A run of rough relaxations has up to four, with the time of all and the steps of the longest.", "run_times": ["rough r²SCAN relaxations of a search, in our DFT code, 20 runs (180 to 181 atoms): 53 to 721 s each on 8 vCPUs (AMD EPYC).", "relaxations with a learned potential, and not DFT, 2 runs (181 atoms): 8 s each on one shared H100.", "rough r²SCAN relaxations of a search, in our DFT code, 9 runs (180 to 181 atoms): 89 to 2,751 s each on 4 vCPUs (AMD EPYC, Intel Xeon).", "r²SCAN relaxation and single point, in our DFT code, 3 runs (180 to 181 atoms): 240 to 548 s each on 8 vCPUs (AMD EPYC, Intel Xeon).", "single points in HSE06, DD-PBE0, HISS, with the search for lower states, in our DFT code, 2 runs (181 atoms): 43 to 52 s each on one H100.", "HSE06 relaxation and single point, in our DFT code, 2 runs (181 atoms): 28 to 39 s each on one H100.", "r²SCAN force constants by finite differences, in our DFT code, 3 runs (180 to 181 atoms): 234 to 2,238 s each on 8 vCPUs (AMD EPYC, Intel Xeon).", "the molecule O₂ in each method, in our DFT code (2 atoms): 44 s on one H200.", "the molecule H₂ in each method, in our DFT code (2 atoms): 43 s on one H200.", "single point with r²SCAN, then GW, in our DFT code (180 atoms): 43 s on one H100.", "single point with r²SCAN, then the RPA, in our DFT code, 2 runs (181 atoms): 102 to 109 s each on one H100.", "rough r²SCAN relaxations of a search, in our DFT code (180 atoms): 8 s on one H200.", "r²SCAN relaxation and single point, in our DFT code (180 atoms): 12 s on one H200.", "single points in HSE06, DD-PBE0, HISS, with the search for lower states, in our DFT code (180 atoms): 38 s on one H200.", "HSE06 relaxation and single point, in our DFT code (180 atoms): 19 s on one H200.", "single points in r²SCAN, HSE06, DD-PBE0, HISS, with the search for lower states, in our DFT code (180 atoms): 125 s on one H200.", "single points in HSE06, with the search for lower states, in our DFT code (180 atoms): 38 s on one H200."]}